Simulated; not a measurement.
{"formula": "Rb3Pt2O4", "space_group": "Cmcm", "property": "Bader charges", "method": {"name": "r²SCAN, with Bader's analysis of the density", "program": "our DFT code", "known_error": "In our tests on over 100 crystals, our DFT code's and VASP's mean charges of an element differed by 0.01 e in the median, and by about 0.3 e at most, in perchlorates, where our DFT code's match a calculation with all the electrons."}, "notes": ["A Bader charge is not an oxidation state: in a salt it's usually smaller, and in an alloy it also counts how the atoms share the space.", "Our own script averages the atoms' charges, and gives any maximum of the density on a bond between two like atoms of a non-metal or metalloid to those atoms.", "The values leave out spin–orbit coupling.", "The remaining notes are on the crystal's structure and ground state.", "The ground state's two gaps alone don't show whether spin–orbit coupling has inverted the bands.", "With spin–orbit coupling a gap in r²SCAN is usually too narrow, unless the bands are inverted, so it needn't be nearer the real one than the gap without.", "r²SCAN can choose the wrong magnetic order, or give one to a crystal that really has none."], "caution": "The crystal's structure or ground state is in some doubt; see the notes after the results.", "values": {"mean_charges_e": {"Rb": 0.84, "Pt": 0.82, "O": -1.04}, "mean_basin_volumes_Å3": {"Rb": 25.9, "Pt": 22.1, "O": 14.1}}, "structure": {"cell": {"a": 6.24, "b": 9.782, "c": 11.692}, "sites": [["Rb", "4c", 0, 0.2827, 0.25], ["Rb", "8f", 0, 0.3516, 0.5707], ["Pt", "4a", 0, 0, 0], ["Pt", "4c", 0, 0.9245, 0.25], ["O", "16h", 0.2023, 0.0785, 0.6153]], "relaxed_in": "r²SCAN", "starting_structure": "a calculated one from the Open Quantum Materials Database"}, "ground_state": {"method": "r²SCAN", "program": "our DFT code", "energy_above_hull_meV_per_atom": 0, "magnetic_order": "antiferromagnetic"}, "notes_on_the_results": {"notes": ["The remaining notes are on the crystal's structure and ground state.", "In r²SCAN, a gap as narrow as this crystal's is often half the real one, or less."]}, "run_times": {"this_property": ["Our DFT code, r²SCAN single point with Bader charges (18 atoms, 120 k-points, spin-polarised): 15 s on 16 vCPUs (AMD EPYC)."]}}